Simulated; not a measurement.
{"material": "amorphous Al₆₆Ca₂₀Si₁₄ oxynitride with 17% N", "family": "silicate glasses and oxynitrides", "design": {"base": "Al", "second": "Si", "second_percent": 14, "third": "Ca", "third_percent": 20, "fourth": null, "fourth_percent": 0, "nitrogen": 17}, "nominal_atomic_percent": {"Al": 28.03, "Ca": 8.49, "N": 9.78, "O": 47.75, "Si": 5.95}, "method": "One cell of this glass, which learned potentials quenched from the melt and DFT then relaxed. One cell's values scatter about the glass's. Springs kept the hot anions from pairing. So fast a quench leaves more disorder than a real glass has, and the composition may really crystallise or unmix. VASP then calculated the cells in r²SCAN+rVV10 at one k-point, without spin. A cell counts as relaxed if no force is over 0.15 eV/Å. A learned potential proposes how the ions follow a strain or a field, and directions in which it slides are pinned. That can leave one cell's modulus a fifth too high. The moduli are Voigt's averages, an upper bound. Neighbours are counted within 1.32 times the cation's usual distance to its three nearest anions, and their means are over the cations. The mean bond length averages each kind of bond's median. The formation energy is from the elements' crystals and molecules, whose runs had their own cutoff and k-meshes, with no correction. The electrons' responses are plain r²SCAN's. The spectrum is of independent electrons on a finer mesh, with the empty bands raised by HSE06's shift. Tauc's line is fitted where α is 30,000 to 200,000 per cm, and no gap is given where it ends well below the cells' lowest transitions. The index is at 633 nm, from ε∞ in a finite field, with that spectrum's dispersion.", "check_against_measurements": {"summary": "Against measurements on dense films and bulk glasses of oxides and oxynitrides, this method's mean error, and its root-mean-square error in a change, were: density 1% low and 5% (45 cases); Young's modulus 18% low and 21% (29 cases); index 1% high and 3% (34 cases); dielectric constant κ 3% low and 37% (76 cases); Tauc gap 13% low and 23% (31 cases, and 1 with no value). Over amorphous materials of all sorts, they were 1% high and 2% for 50 bond lengths, and 1% high and 13% for 53 coordination numbers. No formation energy or thermal conductivity was compared.", "properties": {"density": {"bar": "met", "least_change_taken_as_resolved": "12%"}, "Young's modulus": {"bar": "missed, with an error in a change of 21% (23% among films), against a bar of 11% and 64% for predicting no change", "least_change_taken_as_resolved": "26%"}, "refractive index": {"bar": "missed, with an error in a change of 4.1% among films, against a bar of 3.5% and 19% for predicting no change", "least_change_taken_as_resolved": "7%"}, "dielectric constant κ": {"bar": "missed, with an error in a change of 37% (45% among films), against a bar of 15% and 90% for predicting no change", "least_change_taken_as_resolved": "57%"}, "Tauc gap": {"bar": "missed, with an error in a change of 23%, against a bar of 9% and 39% for predicting no change", "least_change_taken_as_resolved": "26%"}, "mean bond length": {"bar": "missed, with an error in a change of 2.7% among films, against a bar of 2% and 22% for predicting no change", "least_change_taken_as_resolved": "4%"}, "mean coordination number": {"bar": "missed, with an error in a change of 13% (15% among films), against a bar of 10% and 69% for predicting no change", "least_change_taken_as_resolved": "17%"}}}, "atoms_in_the_cell": {"Al": 28, "Ca": 8, "N": 10, "O": 47, "Si": 6}, "density_g_per_cm3": 2.92, "youngs_modulus_gpa": 129.644, "mean_coordination": 4.595, "mean_bond_length_angstrom": 1.959, "formation_energy_ev_per_atom": -2.851, "static_dielectric_constant": 9.318, "refractive_index": 1.725, "tauc_gap_ev": 5.034, "bulk_modulus_gpa": 100.183, "shear_modulus_gpa": 50.472, "electronic_dielectric_constant": 2.916, "hse06_gap_between_levels_at_gamma_ev": 4.437, "failures": [], "structure_from_the_learned_potential": {"cubic_cell_side_angstrom": 10.678, "positions_angstrom": {"Al": [[0.563, 4.838, 3.385], [5.971, 10.204, 6.134], [7.128, 10.637, 8.904], [8.023, 4.312, 2.372], [4.566, 10.655, 8.899], [3.384, 2.602, 10.669], [3.059, 0.32, 2.305], [9.919, 3.434, 7.601], [1.35, 5.646, 6.334], [0.257, 0.506, 6.805], [0.456, 1.92, 2.694], [10.542, 7.682, 4.794], [4.342, 8.568, 2.506], [0.568, 10.35, 4.319], [2.645, 2.193, 7.966], [4.752, 0.616, 4.354], [5.921, 4.743, 4.588], [5.902, 4.775, 10.602], [9.571, 6.98, 2.097], [3.353, 5.807, 3.608], [1.673, 10.136, 8.968], [6.881, 4.645, 7.546], [1.863, 4.919, 8.908], [8.03, 2.954, 10.007], [0.461, 3.157, 10.545], [8.862, 1.431, 1.703], [8.739, 9.14, 6.595], [1.214, 9.393, 1.405]], "Ca": [[8.68, 5.695, 5.26], [9.423, 9.184, 10.443], [3.145, 8.334, 5.733], [5.962, 0.935, 0.908], [8.284, 2.117, 5.211], [9.264, 5.768, 9.348], [4.028, 7.229, 8.953], [7.506, 9.312, 3.415]], "N": [[9.789, 7.649, 6.459], [0.481, 4.784, 7.662], [5.503, 4.247, 6.34], [2.939, 2.877, 6.292], [9.594, 5.192, 2.588], [7.15, 4.381, 9.356], [7.097, 8.836, 5.856], [1.193, 0.195, 2.654], [1.918, 5.703, 2.461], [1.13, 3.137, 3.91]], "O": [[9.793, 10.3, 5.539], [3.633, 1.164, 0.934], [8.413, 4.01, 6.825], [0.89, 10.064, 10.484], [0.387, 5.929, 4.857], [4.918, 7.564, 6.901], [3.277, 9.485, 8.757], [1.702, 7.189, 7.226], [0.41, 4.962, 0.032], [3.851, 7.495, 3.749], [1.185, 8.744, 4.55], [1.392, 0.848, 5.399], [1.952, 3.15, 9.348], [4.29, 10.221, 5.634], [8.232, 7.329, 0.818], [2.96, 9.185, 1.613], [7.899, 2.889, 1.215], [7.26, 6.401, 7.331], [10.461, 7.581, 9.151], [10.442, 2.018, 1.019], [6.776, 5.332, 1.521], [9.898, 1.881, 6.868], [9.472, 1.602, 3.336], [8.477, 9.755, 8.261], [7.404, 3.948, 3.99], [1.439, 0.973, 8.093], [7.585, 1.33, 9.812], [2.666, 5.783, 10.308], [5.813, 10.041, 9.987], [3.897, 1.604, 9.057], [0.011, 8.156, 1.464], [3.382, 4.989, 7.939], [2.94, 5.438, 5.46], [6.513, 6.421, 4.877], [5.892, 0.271, 7.681], [6.442, 0.739, 4.839], [2.036, 3.424, 0.998], [5.673, 6.598, 10.458], [9.192, 7.765, 3.668], [4.781, 10.317, 2.873], [4.8, 3.539, 0.233], [4.616, 4.664, 3.501], [3.376, 1.564, 3.846], [5.973, 8.026, 2.013], [9.7, 3.194, 9.404], [0.633, 9.511, 7.634], [8.048, 10.601, 1.554]], "Si": [[1.858, 5.124, 0.913], [6.653, 6.929, 1.046], [3.838, 4.363, 6.48], [2.204, 2.255, 4.868], [0.255, 7.889, 7.658], [6.38, 7.308, 6.269]]}}, "structure_relaxed_by_dft": {"cubic_cell_side_angstrom": 10.67, "positions_angstrom": {"Al": [[0.572, 4.838, 3.369], [5.968, 10.202, 6.135], [7.126, 10.618, 8.919], [8.026, 4.306, 2.363], [4.562, 10.656, 8.899], [3.375, 2.603, 10.662], [3.051, 0.318, 2.307], [9.907, 3.412, 7.61], [1.346, 5.628, 6.328], [0.245, 0.499, 6.795], [0.437, 1.907, 2.706], [10.531, 7.659, 4.79], [4.344, 8.572, 2.513], [0.571, 10.319, 4.312], [2.638, 2.207, 7.965], [4.746, 0.635, 4.356], [5.924, 4.747, 4.575], [5.889, 4.769, 10.609], [9.567, 6.969, 2.08], [3.355, 5.821, 3.615], [1.668, 10.144, 8.955], [6.86, 4.63, 7.545], [1.823, 4.924, 8.939], [8.021, 2.952, 10.001], [0.468, 3.163, 10.542], [8.846, 1.426, 1.681], [8.733, 9.125, 6.593], [1.214, 9.385, 1.399]], "Ca": [[8.684, 5.675, 5.266], [9.418, 9.17, 10.435], [3.141, 8.341, 5.754], [5.938, 0.991, 0.911], [8.276, 2.115, 5.207], [9.236, 5.775, 9.26], [4.018, 7.228, 8.942], [7.521, 9.323, 3.411]], "N": [[9.778, 7.622, 6.463], [0.475, 4.758, 7.647], [5.493, 4.26, 6.33], [2.926, 2.878, 6.285], [9.613, 5.171, 2.53], [7.119, 4.361, 9.347], [7.093, 8.826, 5.851], [1.188, 0.184, 2.654], [1.922, 5.727, 2.458], [1.103, 3.137, 3.914]], "O": [[9.782, 10.27, 5.524], [3.604, 1.154, 0.923], [8.404, 4.003, 6.834], [0.885, 10.053, 10.471], [0.386, 5.915, 4.846], [4.919, 7.551, 6.898], [3.274, 9.488, 8.73], [1.702, 7.171, 7.225], [0.49, 4.987, 10.607], [3.854, 7.507, 3.769], [1.186, 8.72, 4.563], [1.373, 0.844, 5.39], [1.955, 3.138, 9.358], [4.289, 10.22, 5.629], [8.227, 7.331, 0.813], [2.955, 9.167, 1.615], [7.886, 2.89, 1.209], [7.264, 6.389, 7.338], [10.465, 7.567, 9.15], [10.436, 2.034, 1.027], [6.782, 5.333, 1.521], [9.854, 1.856, 6.88], [9.438, 1.596, 3.325], [8.464, 9.72, 8.266], [7.412, 3.951, 3.984], [1.432, 0.983, 8.073], [7.629, 1.311, 9.815], [2.743, 5.78, 10.31], [5.803, 10.057, 10.004], [3.901, 1.615, 9.043], [0.009, 8.154, 1.462], [3.339, 4.981, 7.928], [2.932, 5.429, 5.444], [6.53, 6.414, 4.874], [5.898, 0.266, 7.689], [6.44, 0.744, 4.836], [2.044, 3.445, 1.01], [5.666, 6.594, 10.451], [9.183, 7.735, 3.66], [4.764, 10.321, 2.877], [4.82, 3.499, 0.255], [4.618, 4.677, 3.486], [3.359, 1.566, 3.842], [5.969, 8.023, 2.023], [9.692, 3.21, 9.413], [0.624, 9.506, 7.625], [8.028, 10.586, 1.552]], "Si": [[1.901, 5.141, 0.914], [6.649, 6.932, 1.048], [3.83, 4.36, 6.474], [2.186, 2.257, 4.869], [0.259, 7.879, 7.652], [6.386, 7.302, 6.267]]}}, "run_times": ["melt and quench on the learned potential PET-MAD-S 1.6 (with VASP's single points, to correct its pressure), 6 runs (97 to 101 atoms): 5,761 to 8,558 s each on 4 vCPUs (AMD EPYC).", "r²SCAN+rVV10 relaxation in VASP, 6 runs (97 to 101 atoms): 325 to 414 s each on 16 vCPUs (AMD EPYC).", "r²SCAN response to a field in VASP, 4 runs (97 to 101 atoms): 687 to 1,622 s each on 16 vCPUs (AMD EPYC, Intel Xeon).", "r²SCAN+rVV10 force constants in VASP, 4 runs (97 to 101 atoms): 472 to 780 s each on 16 vCPUs (AMD EPYC, Intel Xeon).", "r²SCAN+rVV10 elastic constants in VASP, 6 runs (97 to 101 atoms): 650 to 939 s each on 16 vCPUs (AMD EPYC, Intel Xeon).", "HSE06 levels in VASP, 4 runs (97 to 101 atoms): 129 to 387 s each on 16 vCPUs (AMD EPYC, Intel Xeon).", "r²SCAN optical spectrum in VASP, 4 runs (97 to 101 atoms): 566 to 688 s each on 16 vCPUs (AMD EPYC, Intel Xeon)."]}